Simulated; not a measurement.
{"formula": "MgIn2S4", "space_group": "Imma", "property": "the elastic constants, and the bulk, shear and Young's moduli", "method": {"name": "small strains, starting from the crystal as relaxed in RPBE", "program": "our DFT code", "run_in": "RPBE", "as_run": ["Our DFT code strained the relaxed crystal, in RPBE."], "by_quantity": ["elastic constant C₁₁, elastic constant C₁₂, elastic constant C₁₃, elastic constant C₃₃, elastic constant C₄₄, elastic constant C₆₆: RPBE; in the model cell's axes, which needn't be the real crystal's"], "in_general": "The cell is strained slightly along each independent direction, its atoms are relaxed, and the elastic constants are read from the stresses, in the ground state's own method and magnetic order. The moduli are Hill's means for a dense polycrystal at 0 K. They say how a perfect crystal gives at first, and nothing of when it yields or breaks. Our DFT code, VASP or ABINIT gives the forces and stresses, and our own scripts fit the constants to them. Outside our DFT code they also relax the atoms, and they correct VASP's stress for its cutoff.", "caveats": ["The real crystal is a cubic spinel that is mostly inverse, with Mg and In mixed on the octahedral sites. This is an ordered model of the wholly inverse one, in Imma, whose a and b axes lie at 45° to the cube's."]}, "notes": ["Our DFT code strained the relaxed crystal, in RPBE."], "structure": {"cell": {"a": 7.797, "b": 7.733, "c": 10.929}, "sites": [["Mg", "4a", 0, 0, 0], ["In", "4c", 0.25, 0.25, 0.25], ["In", "4e", 0, 0.25, 0.6152], ["S", "8h", 0, 0.0126, 0.2412], ["S", "8i", 0.2276, 0.25, 0.0086]], "relaxed_in": "RPBE", "starting_structure": "a guess, made by putting its elements into the structure of NiFe2O4 from the Materials Project"}, "values": {"bulk_modulus_in_GPa": 60, "shear_modulus_in_GPa": 25, "Young's_modulus_in_GPa": 66}, "notes_on_the_results": {"notes": ["Elastic constants in GPa (atoms relaxed under strains of about 1%, x along a and y in the plane of a and b): C₁₁ = 106, C₁₂ = 27.4, C₁₃ = 50.7, C₂₂ = 96.5, C₂₃ = 49.5, C₃₃ = 79.2, C₄₄ = 36.2, C₅₅ = 38.0, C₆₆ = 14.1.", "A polycrystal, by Hill's mean: bulk modulus 59.6 GPa, shear modulus 25.3 GPa, Young's modulus 66.4 GPa, Poisson's ratio 0.31."]}, "run_times": {"this_calculation": ["Our DFT code, RPBE relaxation in a fixed cell for the elastic constants, 7 runs (14 atoms, 192 k-points): from 8 s (3 steps) to 19 s (4 steps) on 16 vCPUs (AMD EPYC), summing to 1.8 min."]}}